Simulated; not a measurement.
{"step": "AlClF* → AlF* + Cl*", "face": "NiAl(100)", "about": "Part of a network of reactions for the thermal atomic layer deposition of NiAl on itself. The slab was cut from the crystal at rev-vdW-DF2's lattice (a = 2.881 Å), and is 8.6 Å thick, with its lowest 57% of atoms held and Al outermost. In rev-vdW-DF2 its surface energy is 26% above that of the lowest face that was tried, (110), at chemical potentials midway between those of the film's equilibria with its two neighbouring solids. In rev-vdW-DF2's tests of this slab with Cl, CO and an adatom, a finer k-mesh than the energies' moved an energy of adsorption by up to 0.02 eV (1.4%), a wider cell (where the site was the same) by 0.007 eV (0.4%), and more held layers by 0.03 eV (1.9%), where the percentages are of those energies' mean size.", "method": "Plane-wave PAW DFT in our DFT code. rev-vdW-DF2 made the structures and vibrations, from starts that learned potentials proposed, and r²SCAN+rVV10, optB88-vdW and RPBE are single points on those structures. optB88-vdW is close kin to rev-vdW-DF2, so their agreement shows little, and RPBE has no dispersion, so it binds large fragments too weakly. A star marks what is adsorbed. Each fragment is alone in its cell on a clean face, where a film that grows is crowded and rough. Energies are electronic, with no zero-point energy unless they say so. The slab is Al48Ni36, with its lowest 48 atoms held, in a cell of 1.00 nm² by 25 Å, with a dipole correction. Its k-mesh is 2×2 shifted for structures and 3×3 shifted for energies, which are extrapolated from a Gaussian smearing of 0.2 eV. Each energy had a search for lower electronic states. rev-vdW-DF2's also tested for a magnet, and the other methods have spin only where it found one. Wavenumbers are with the slab held still, so by the reduced mass the stretch of a bond to one of its atoms is too low, by up to about half where that atom is much the lighter. Reactants and products are each at their lowest found, and apart, from runs that aren't among those timed here. Atoms count as bonded within 1.22 times the sum of their covalent radii plus 0.1 Å, and hollows of different stacking aren't told apart.", "search": "The learned potential PET-MAD began 18 scans and 40 guesses with the bonds half made, and refined the lowest, which it also tried at 24 other places. Another learned potential climbed from 32 copies of the lowest tops. DFT tried 4 of the lowest paths, and a lower one may exist. Moves between sites and conformers are taken to be faster than the step. One calculator jumped between all these structures, which is the likely cause of any warning on its trajectory's energy.", "known_errors": ["Against 15 barriers of small molecules on Ru, Rh, Ir and NiAl, derived from measurements (three are those of functionals that match molecular beams, one of them RPBE), the mean absolute error was 0.41 eV (46% of the mean size) in rev-vdW-DF2, 0.50 (55%) in r²SCAN+rVV10, 0.35 (39%) in optB88-vdW and 0.16 (18%) in RPBE. On average rev-vdW-DF2 put the 7 from the gas 0.56 eV (77%) too low, the 5 splittings on the surface 0.29 eV (31%) too low and the 3 recombinations 0.28 eV (22%) too high. In rev-vdW-DF2, 29 differences between them of over 0.2 eV (0.87 on average) were 58% off, and 86% had the right sign. So rev-vdW-DF2 missed our pass mark (0.2 eV and 25%, with differences under 50% off and 85% right in sign). RPBE met it. Trends between faces are barely tested. No measured case had a halogen, a precursor or a large ligand, or was on Mo or a silicide.", "In all 26 whole reactions that were checked against tabulated enthalpies (of metal halides, carbonyls and RuO₄), all four methods put the way from the gaseous precursor to the film too far uphill, by a mean 1.6 to 1.9 eV a molecule (47% to 57% of the mean size). Their spread doesn't show this error, and how it's shared among the steps is unknown.", "A random 162 steps were searched again on PET-MAD alone, about three times as hard and from another seed. In rev-vdW-DF2 its top was over 0.1 eV lower (about 14% of a typical barrier) in 24, and that much higher in 11. Only 10 of the lower ones were converged saddles that lead to the products, and those were at most 0.5 eV lower.", "As a test of the program alone, VASP made r²SCAN+rVV10 single points on the same structures for 1099 steps of smaller fragments without spin. Its barriers differed from our DFT code's by a mean 0.004 eV (0.6% of their mean size), and by at most 0.03."], "outcome": "The top is a saddle that was converged on DFT's forces, with a negative curvature along its mode. DFT relaxations from its two sides gave the structures before and after it. Those could stop at 0.05 eV/Å, so either may be a shelf and no true minimum.", "top_above_the_reactants_eV": {"rev-vdW-DF2": 0.23, "r²SCAN+rVV10": 0.41, "optB88-vdW": 0.23, "RPBE": 0.28, "range": "0.18 eV, 63% of their mean size (0.18 eV without RPBE)"}, "reaction_energy_eV": {"rev-vdW-DF2": -0.45, "r²SCAN+rVV10": -0.41, "optB88-vdW": -0.44, "RPBE": -0.47, "range": "0.06 eV, 14% of their mean size (0.04 eV without RPBE)", "signs": "agree"}, "rates": {"about": "By transition-state theory, at kT/h over the highest in free energy of the top and the two sides, with no tunnelling, diffusion or count of equivalent paths. Where two fragments meet, a constant is per site, and is to be multiplied by both coverages. The adsorbate's atoms vibrate harmonically on a rigid slab, with imaginary modes and those under 50 cm⁻¹ raised to that, which understates the entropy of what is loosely bound.", "°C": [200, 300, 400], "forward": {"rev-vdW-DF2_zero_point_change_to_the_top_eV": -0.01, "rev-vdW-DF2_prefactor_over_the_top_at_300_°C_per_s": "6.3e+12", "log10_rate_constant_per_s": {"rev-vdW-DF2": [10.4, 10.9, 11.2], "r²SCAN+rVV10": [8.6, 9.3, 9.9], "optB88-vdW": [10.5, 10.9, 11.2], "RPBE": [9.9, 10.4, 10.8], "range": [1.9, 1.6, 1.3], "range_without_RPBE": [1.9, 1.6, 1.3]}}, "backward": {"rev-vdW-DF2_zero_point_change_to_the_top_eV": -0.01, "rev-vdW-DF2_prefactor_over_the_top_at_300_°C_per_s": "7.2e+12", "log10_rate_constant_per_s": {"rev-vdW-DF2": [5.6, 6.9, 7.8], "r²SCAN+rVV10": [4.3, 5.8, 6.9], "optB88-vdW": [5.9, 7.1, 8.0], "RPBE": [5.0, 6.4, 7.3], "range": [1.6, 1.3, 1.1], "range_without_RPBE": [1.6, 1.3, 1.1]}}}, "in_rev-vdW-DF2": {"apart": {"AlClF*": "Al to 4 Al; F to 1 Al", "AlF*": "Al to 4 Al", "Cl*": "Cl to 2 Al"}, "along_the_path": {"before": {"eV_against_the_top_on_the_structures_mesh": -0.16, "parting_Al1–Cl2_Å": 2.4, "bonded": "Al to 2 Al; Cl to 1 Al"}, "top": {"eV_against_the_top_on_the_structures_mesh": 0.0, "parting_Al1–Cl2_Å": 3.05, "bonded": "Al to 2 Al; Cl to 1 Al"}, "after": {"eV_against_the_top_on_the_structures_mesh": -0.53, "parting_Al1–Cl2_Å": 4.53, "bonded": "Al to 4 Al; Cl to 1 Al"}}, "at_the_top": {"bonds_to_the_slab_Å": {"Al1–Al(s)": [2.55, 2.6], "Cl2–Al(s)": [2.22]}, "own_bonds_Å": {"Al1–F3": 1.66}, "bader_charge_e": -1.08, "bader_charges_e": {"Al1": 0.64, "Cl2": -0.84, "F3": -0.88}, "work_function_eV": {"clean": 4.22, "with_it": 5.13}, "largest_move_of_a_slab_atom_Å": 0.17, "wavenumbers_cm-1": "87i 57 68 78 103 186 201 270 807", "structure_Å": "Al1 0.00 0.00 2.14; Cl2 -1.87 2.41 2.30; F3 0.23 -0.16 3.78; Al(s) 0.67 1.23 0.00; Al(s) -1.05 -1.19 0.08; Al(s) -1.82 2.79 0.11"}}, "run_times": ["a search for a fragment's poses with the learned potential PET-MAD (87 atoms): 291 s on 16 vCPUs (AMD EPYC).", "a search for a step's saddles with the learned potential PET-MAD (87 atoms): 326 s on 16 vCPUs (AMD EPYC).", "rev-vdW-DF2 search for a saddle and its ends in our DFT code, with the learned potential PET-MAD choosing the steps, 2 runs (87 atoms): 210 to 479 s each on 16 vCPUs (AMD EPYC).", "rev-vdW-DF2 relaxation of a slab in our DFT code (84 atoms): 53 s on 16 vCPUs (Intel Xeon).", "rev-vdW-DF2 single point on a slab in our DFT code, with a search for lower electronic states, 3 runs (84 to 87 atoms): 25 to 609 s each on 16 vCPUs (AMD EPYC, Intel Xeon).", "r²SCAN+rVV10 single point on a slab in our DFT code, with a search for lower electronic states, 2 runs (84 to 87 atoms): 211 to 214 s each on 16 vCPUs (AMD EPYC, Intel Xeon).", "optB88-vdW single point on a slab in our DFT code, with a search for lower electronic states, 2 runs (84 to 87 atoms): 37 to 41 s each on 16 vCPUs (AMD EPYC).", "RPBE single point on a slab in our DFT code, with a search for lower electronic states, 2 runs (84 to 87 atoms): 29 to 58 s each on 16 vCPUs (AMD EPYC, Intel Xeon).", "searches for saddles and their ends with a learned potential, and not DFT (87 atoms): 19 s on one shared H100.", "rev-vdW-DF2 force constants of an adsorbate by finite differences in our DFT code (87 atoms): 238 s on 16 vCPUs (AMD EPYC)."]}